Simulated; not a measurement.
{"series": "XPS lines: F on the dangling bonds in a stack of HfO₂ on Ge(001)", "what_changes": "the site. The atom with the hole differs too, as each member says", "about": "These values are gathered from the members' own records, and the series may have further members that aren't given here. A pair of members is compared in the methods that have both. The methods disagree on it if two put it in opposite orders, each by more than any stated margin, and it's otherwise too close to tell if one is within that margin. Signs are counted likewise. A percentage is null where the mean size is within the margin. Agreement between methods doesn't show that they're right.", "quantities": [{"quantity": "the added atom's F 1s binding energy from the valence edge of Ge, in eV, with the defect in charge 0", "methods_and_checks": ["XPS binding energies by ΔSCF in VASP 6.6.1, with plane waves to 420 eV and PAW potentials, in the screened hybrid HSE06, the meta-GGA r²SCAN and the GGA PBEsol, each self-consistent. A binding energy is the total energy with one core electron taken from one atom, less the ground state's, with the atoms held. The valence electrons relax about the hole. The hole is spherical and has no spin, and the other core electrons are frozen, so there are no multiplets, spin–orbit splittings, satellites or widths. The structures were relaxed beforehand in our DFT code's HSE06. The runs have the one k-point (¼, ¼, ¼). The electron leaves the cell, and the hole's periodic images are removed by this study's own solution of Komsa and Pasquarello's model, with the layers' calculated optical permittivities. That leaves a lone hole at its nearest interface, with the thick layer on each side going on for ever, and with any layer of under 8.5 Å between them as it is. No layer has free carriers. The defect has the lowest form that a search found near its site, from starts that were built by rule or proposed by learned potentials. It's named as it was built, and its bonds show what it became. Only a few of the added and near atoms have a hole. Most near ones were picked for a bond to an added atom or for the largest change of their potential in our DFT code, so they aren't typical. Each charge has the spin that a search for lower electronic states found in our DFT code, and keeps it with the hole. Of the charges that stayed at the defect, those given are up to three that HSE06 has lowest as the Fermi level crosses the gap of Ge, with the one at its top, and the neutral one of a bare O vacancy. None under −4 was tried, and those over +4 only for some impurities and added protons. The defect's own images are removed by that model too, with static permittivities, and its cell is lined up with the clean stack at the far atoms. Each binding energy is calculated as a difference from the same line in a gas, and put on an absolute scale by the measured F 1s at 694.23 eV in HF (as given in Huang, J. Chem. Theory Comput., 20, 7990, 2024). A shift uses no measured value. The valence edge of Ge is its bulk's, at the layer's middle in the clean stack, in each functional's own bands, and a crystal's includes spin–orbit coupling. Its distance from this cell's last filled level is our DFT code's, with r²SCAN's for PBEsol. A measurement from the Fermi level is higher by that level's height over the edge. Against measurements, this study's HSE06 values (r²SCAN's at metals) were off on average by 0.32 eV (28.4%) in 55 shifts of atoms at interfaces or defects (with the right sign in 50 of the 51 of 0.3 eV or more), 0.33 eV (12.1%) in 16 shifts between layers (with the right sign in 16 of the 16 of 0.3 eV or more) and 0.42 eV (42% of a typical shift of 1 eV) in 38 lines counted from another element's or from a metal's Fermi level. Our marks are 25% with nine right signs in ten for each of the first two groups, and 0.5 eV for the third. By those, the first misses. Without GeO₂'s values, whose miss led us to change Ge's PAW file, the first group was 0.29 eV (26.6%) off, and the first misses. 49 more measured values have no calculated one. A measured peak's assignment to a bonding is itself often inferred, and some were measured on another shell, as Ga's and Ge's 3d. As a test of the frozen core, HSE06's shifts between gas molecules were set against all-electron ΔSCF in PySCF: F 1s was, on average over 9 shifts, 0.05 eV (3%) off, mostly too large. Each value is one atom's, in one small model, and atoms of one bonding differ by a few tenths of an eV in a glass. The core is frozen but for the hole."], "members": [{"member": "a dangling bond on Ge, backed by three Ge, with F (built at H107), at interface 2: F216, added, with bonds to one Ge and one Hf", "HSE06": 684.68, "r²SCAN": 684.96, "PBEsol": 685.06}, {"member": "a dangling bond on Ge, backed by three Ge, with F (built at H94), 0.1 Å into the amorphous HfO₂ from interface 1: F216, added, with bonds to one Ge", "note": "With the defect in charge 0, O136 lies 1.4 Å from its own site in the clean stack; 11 bonds beyond the defect's own atoms have formed or broken, so the changes include a rearrangement of the stack."}, {"member": "a dangling bond on Ge, backed by two Ge and one O, with F (built at H105), 0.2 Å into the amorphous HfO₂ from interface 2: F216, added, with bonds to one Ge", "HSE06": 684.14, "r²SCAN": 684.43, "PBEsol": 684.59}]}, {"quantity": "the change that the defect makes in an atom's Ge 2p binding energy, in eV, with the defect in charge 0", "methods_and_checks": ["XPS binding energies by ΔSCF in VASP 6.6.1, with plane waves to 420 eV and PAW potentials, in the screened hybrid HSE06, the meta-GGA r²SCAN and the GGA PBEsol, each self-consistent. A binding energy is the total energy with one core electron taken from one atom, less the ground state's, with the atoms held. The valence electrons relax about the hole. The hole is spherical and has no spin, and the other core electrons are frozen, so there are no multiplets, spin–orbit splittings, satellites or widths. The structures were relaxed beforehand in our DFT code's HSE06. The runs have the one k-point (¼, ¼, ¼). The electron leaves the cell, and the hole's periodic images are removed by this study's own solution of Komsa and Pasquarello's model, with the layers' calculated optical permittivities. That leaves a lone hole at its nearest interface, with the thick layer on each side going on for ever, and with any layer of under 8.5 Å between them as it is. No layer has free carriers. The defect has the lowest form that a search found near its site, from starts that were built by rule or proposed by learned potentials. It's named as it was built, and its bonds show what it became. Only a few of the added and near atoms have a hole. Most near ones were picked for a bond to an added atom or for the largest change of their potential in our DFT code, so they aren't typical. Each charge has the spin that a search for lower electronic states found in our DFT code, and keeps it with the hole. Of the charges that stayed at the defect, those given are up to three that HSE06 has lowest as the Fermi level crosses the gap of Ge, with the one at its top, and the neutral one of a bare O vacancy. None under −4 was tried, and those over +4 only for some impurities and added protons. The defect's own images are removed by that model too, with static permittivities, and its cell is lined up with the clean stack at the far atoms. Each binding energy is calculated as a difference from the same line in a gas. A shift uses no measured value. The valence edge of Ge is its bulk's, at the layer's middle in the clean stack, in each functional's own bands, and a crystal's includes spin–orbit coupling. Its distance from this cell's last filled level is our DFT code's, with r²SCAN's for PBEsol. A measurement from the Fermi level is higher by that level's height over the edge. Against measurements, this study's HSE06 values (r²SCAN's at metals) were off on average by 0.32 eV (28.4%) in 55 shifts of atoms at interfaces or defects (with the right sign in 50 of the 51 of 0.3 eV or more), 0.33 eV (12.1%) in 16 shifts between layers (with the right sign in 16 of the 16 of 0.3 eV or more) and 0.42 eV (42% of a typical shift of 1 eV) in 38 lines counted from another element's or from a metal's Fermi level. Our marks are 25% with nine right signs in ten for each of the first two groups, and 0.5 eV for the third. By those, the first misses. Without GeO₂'s values, whose miss led us to change Ge's PAW file, the first group was 0.29 eV (26.6%) off, and the first misses. 49 more measured values have no calculated one. A measured peak's assignment to a bonding is itself often inferred, and some were measured on another shell, as Ga's and Ge's 3d. Of the shifts in the first two groups, Ge's 5 were 0.70 eV (39%) off, too small. As a test of the frozen core, HSE06's shifts between gas molecules were set against all-electron ΔSCF in PySCF: Ge 2p was, on average over 4 shifts, 0.04 eV (1%) too large. Each value is one atom's, in one small model, and atoms of one bonding differ by a few tenths of an eV in a glass. The core is frozen but for the hole."], "members": [{"member": "a dangling bond on Ge, backed by three Ge, with F (built at H107), at interface 2: Ge5, bonded to the added F, with bonds to three Ge and one F", "HSE06": 0.79, "r²SCAN": 0.75, "PBEsol": 0.68}, {"member": "a dangling bond on Ge, backed by three Ge, with F (built at H94), 0.1 Å into the amorphous HfO₂ from interface 1: Ge83, bonded to the added F, with bonds to three Ge and one F", "note": "With the defect in charge 0, O136 lies 1.4 Å from its own site in the clean stack; 11 bonds beyond the defect's own atoms have formed or broken, so the changes include a rearrangement of the stack."}, {"member": "a dangling bond on Ge, backed by two Ge and one O, with F (built at H105), 0.2 Å into the amorphous HfO₂ from interface 2: Ge3, bonded to the added F, with bonds to two Ge, one F and one O", "HSE06": 0.62, "r²SCAN": 0.58, "PBEsol": 0.52}]}, {"quantity": "the change that the defect makes in an atom's O 1s binding energy, in eV, with the defect in charge 0", "methods_and_checks": ["XPS binding energies by ΔSCF in VASP 6.6.1, with plane waves to 420 eV and PAW potentials, in the screened hybrid HSE06, the meta-GGA r²SCAN and the GGA PBEsol, each self-consistent. A binding energy is the total energy with one core electron taken from one atom, less the ground state's, with the atoms held. The valence electrons relax about the hole. The hole is spherical and has no spin, and the other core electrons are frozen, so there are no multiplets, spin–orbit splittings, satellites or widths. The structures were relaxed beforehand in our DFT code's HSE06. The runs have the one k-point (¼, ¼, ¼). The electron leaves the cell, and the hole's periodic images are removed by this study's own solution of Komsa and Pasquarello's model, with the layers' calculated optical permittivities. That leaves a lone hole at its nearest interface, with the thick layer on each side going on for ever, and with any layer of under 8.5 Å between them as it is. No layer has free carriers. The defect has the lowest form that a search found near its site, from starts that were built by rule or proposed by learned potentials. It's named as it was built, and its bonds show what it became. Only a few of the added and near atoms have a hole. Most near ones were picked for a bond to an added atom or for the largest change of their potential in our DFT code, so they aren't typical. Each charge has the spin that a search for lower electronic states found in our DFT code, and keeps it with the hole. Of the charges that stayed at the defect, those given are up to three that HSE06 has lowest as the Fermi level crosses the gap of Ge, with the one at its top, and the neutral one of a bare O vacancy. None under −4 was tried, and those over +4 only for some impurities and added protons. The defect's own images are removed by that model too, with static permittivities, and its cell is lined up with the clean stack at the far atoms. Each binding energy is calculated as a difference from the same line in a gas, and put on an absolute scale by the measured O 1s at 539.9 eV in H₂O (as given in Huang, J. Chem. Theory Comput., 20, 7990, 2024). A shift uses no measured value. The valence edge of Ge is its bulk's, at the layer's middle in the clean stack, in each functional's own bands, and a crystal's includes spin–orbit coupling. Its distance from this cell's last filled level is our DFT code's, with r²SCAN's for PBEsol. A measurement from the Fermi level is higher by that level's height over the edge. Against measurements, this study's HSE06 values (r²SCAN's at metals) were off on average by 0.32 eV (28.4%) in 55 shifts of atoms at interfaces or defects (with the right sign in 50 of the 51 of 0.3 eV or more), 0.33 eV (12.1%) in 16 shifts between layers (with the right sign in 16 of the 16 of 0.3 eV or more) and 0.42 eV (42% of a typical shift of 1 eV) in 38 lines counted from another element's or from a metal's Fermi level. Our marks are 25% with nine right signs in ten for each of the first two groups, and 0.5 eV for the third. By those, the first misses. Without GeO₂'s values, whose miss led us to change Ge's PAW file, the first group was 0.29 eV (26.6%) off, and the first misses. 49 more measured values have no calculated one. A measured peak's assignment to a bonding is itself often inferred, and some were measured on another shell, as Ga's and Ge's 3d. Of the shifts in the first two groups, O's 12 were 0.50 eV (32.1%) off. As a test of the frozen core, HSE06's shifts between gas molecules were set against all-electron ΔSCF in PySCF: O 1s was, on average over 15 shifts, 0.02 eV (1%) off. Each value is one atom's, in one small model, and atoms of one bonding differ by a few tenths of an eV in a glass. The core is frozen but for the hole."], "members": [{"member": "a dangling bond on Ge, backed by three Ge, with F (built at H107), at interface 2: O108, 3.7 Å from the defect's centre, with bonds to two Hf and one Ge", "HSE06": -0.1, "r²SCAN": -0.09, "PBEsol": -0.09}, {"member": "a dangling bond on Ge, backed by three Ge, with F (built at H94), 0.1 Å into the amorphous HfO₂ from interface 1: O136, 3.2 Å from the defect's centre, with bonds to one Ge and one Hf", "note": "With the defect in charge 0, O136 lies 1.4 Å from its own site in the clean stack; 11 bonds beyond the defect's own atoms have formed or broken, so the changes include a rearrangement of the stack."}, {"member": "a dangling bond on Ge, backed by two Ge and one O, with F (built at H105), 0.2 Å into the amorphous HfO₂ from interface 2: O168, 3.3 Å from the defect's centre, with bonds to two Hf", "HSE06": -0.21, "r²SCAN": -0.2, "PBEsol": -0.2}]}]}